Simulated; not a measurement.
{"formula": "K2IrH7", "space_group": "C2/c", "property": "band gap", "method": {"name": "HSE06, without phonons or spin–orbit coupling, but for the values that name the coupling", "program": "dft", "known_error": "In our tests on nine compounds of Pd, Pt or Ir without moments, none an oxide, fluoride or chloride, HSE06 missed the measured gap by 0.3 eV on average, either way."}, "notes": ["If this gap lies between the filled and the empty d levels of Ir, excitations within that shell can absorb light far below it.", "The change that spin–orbit coupling makes to the gap is from HSE06 made self-consistent with it.", "Coordinates of k are in the reciprocal axes of the conventional cell."], "caution": "The crystal's structure or ground state is in some doubt; see the notes after the results.", "values": {"band_gap_eV": 5.18, "gap_type": "indirect", "valence_top_at": "zone-boundary point k = (0.5, 0.5, 0)", "conduction_bottom_at": "Γ", "least_direct_gap_eV": 5.26, "least_direct_gap_at": "Γ", "band_gap_with_spin_orbit_eV": 5.08, "gap_type_with_spin_orbit": "direct, or nearly so", "least_direct_gap_with_spin_orbit_eV": 5.08}, "structure": {"cell": {"a": 12.744, "b": 5.217, "c": 10.311, "beta": 127.37}, "sites": [["K", "8f", 0.1575, -0.0032, 0.0464], ["Ir", "4e", 0, 0.4994, 0.25], ["H", "4e", 0, 0.8075, 0.25], ["H", "8f", 0.0648, 0.2506, 0.2246], ["H", "8f", 0.0848, 0.3914, 0.6916], ["H", "8f", 0.1295, 0.5002, 0.447]], "relaxed_in": "r²SCAN", "starting_structure": "a calculated one from the Alexandria database"}, "ground_state": {"method": "r²SCAN", "program": "dft", "energy_above_hull_meV_per_atom": 40, "band_gap_eV": 4.28, "band_gap_with_spin_orbit_eV": 4.13, "magnetic_order": "none"}, "notes_on_the_results": {"notes": ["The remaining notes are on the crystal's structure and ground state.", "The crystal lies 40 meV per atom above another structure of this formula, one from our own calculations in space group Imm2."]}, "run_times": {"this_property": ["HSE06 single point with band energies, 2 runs (20 atoms, 24 k-points): 7 s (bands at 1 k-point) and 16 s (bands at 3 k-points) on 16 vCPUs.", "HSE06+SOC single point with band energies (20 atoms, 24 k-points, bands at 1 k-point): 85 s on 16 vCPUs (Intel Xeon).", "Together these used 29 vCPU-minutes."]}}